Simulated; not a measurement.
{"formula": "TiV6Ga", "space_group": "Amm2", "property": "Bader charges", "method": {"name": "r²SCAN, with Bader's analysis of the density", "program": "our DFT code", "known_error": "In our tests on over 100 crystals, our DFT code's and VASP's mean charges of an element differed by 0.01 e in the median, and by about 0.3 e at most, in perchlorates, where our DFT code's match a calculation with all the electrons."}, "notes": ["Sites are numbered by element in the order of the structure's list, and are given only where an element's atoms differ by 0.05 e or more.", "A Bader charge is not an oxidation state: in a salt it's usually smaller, and in an alloy it also counts how the atoms share the space.", "Our own script averages the atoms' charges, and gives any maximum of the density on a bond between two like atoms of a non-metal or metalloid to those atoms.", "Electrons between the atoms, as in an electride, count as an atom's unless the density has a maximum there.", "The remaining notes are on the crystal's structure and ground state.", "r²SCAN can give a metal moments that are too large, or that the real one lacks, and can choose the wrong order."], "values": {"mean_charges_e": {"Ti": 0.87, "V": 0.05, "Ga": -1.16}, "charges_of_unlike_sites_e": {"V1": 0.06, "V2": 0.02, "V3": 0.02, "V4": 0.08}, "mean_basin_volumes_Å3": {"Ti": 11.4, "V": 13.8, "Ga": 18.6}}, "structure": {"cell": {"a": 4.237, "b": 6.14, "c": 8.681}, "sites": [["Ti", "2a", 0, 0, 0], ["V", "2a", 0, 0, 0.4884], ["V", "2b", 0.5, 0, 0.7498], ["V", "4d", 0, 0.2244, 0.7461], ["V", "4e", 0.5, 0.2392, 0.4974], ["Ga", "2b", 0.5, 0, 0.2443]], "relaxed_in": "r²SCAN", "starting_structure": "a calculated one from the Alexandria database"}, "ground_state": {"method": "r²SCAN", "program": "our DFT code", "energy_above_hull_meV_per_atom": 65, "magnetic_order": "antiferromagnetic"}, "run_times": {"this_property": ["Our DFT code, r²SCAN single point with Bader charges (8 atoms, 768 k-points, spin-polarised): 1.9 min on 16 vCPUs (AMD EPYC)."]}}